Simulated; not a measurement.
{"formula": "CoFeRhO4", "space_group": "P4_122", "property": "band gap", "method": {"name": "HSE06, without phonons or spin–orbit coupling", "program": "dft", "known_error": "In our tests on 44 magnetic insulators of 3d metals, HSE06 missed the measured gap, mostly an edge of absorption, by 0.7 eV on average, and was usually too wide."}, "notes": ["The least direct gap is taken within one spin.", "Excitations within a partly filled d shell can absorb light far below this gap.", "The remaining notes are on the crystal's structure and ground state.", "r²SCAN+U can choose the wrong magnetic order, or give one to a crystal that really has none."], "structure": {"cell": {"a": 5.989, "c": 8.491}, "sites": [["Co", "4c", 0.2536, 0.2536, 0.375], ["Fe", "4a", 0, 0.2468, 0], ["Rh", "4b", 0.5, 0.244, 0], ["O", "8d", 0.013, 0.2462, 0.7609], ["O", "8d", 0.2487, 0.4761, 0.9906]], "relaxed_in": "r²SCAN+U (U = 2.3 eV on Co and 2.5 eV on Fe)", "starting_structure": "a calculated one from the Open Quantum Materials Database"}, "values": {"band_gap_eV": 2.57, "gap_type": "indirect", "valence_top_at": "M", "conduction_bottom_at": "Γ", "least_direct_gap_eV": 2.61, "least_direct_gap_at": "M", "sizes_of_the_largest_moments_within_atomic_spheres_μB": {"Fe": 4.04, "Co": 2.48, "O": 0.15}}, "ground_state": {"method": "r²SCAN+U", "program": "dft", "energy_above_hull_meV_per_atom": 0, "band_gap_eV": 1.38, "magnetic_order": "ferrimagnetic"}, "notes_on_the_results": {"notes": ["Both edges belong to the minority spin."]}, "run_times": {"this_property": ["HSE06 single point with band energies (28 atoms, 32 k-points, bands at 1 k-point, spin-polarised): 3.1 min on 16 vCPUs (Intel Xeon)."]}}